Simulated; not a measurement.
{"formula": "Sc2HfRh3", "space_group": "Cmmm", "property": "plasma frequency and Fermi velocity", "method": {"name": "r²SCAN", "program": "The DFT code and BoltzTraP2 26.3.1", "known_error": "In our tests on 28 metals, its plasma frequencies missed the measured ones by 13% in the median and were mostly too high, most of all in the magnets Fe and FeSn, at 1.7 and 2.6 times the measured."}, "notes": ["BoltzTraP2 interpolated the bands from 860 irreducible k-points. The sums over the Fermi surface are at 300 K, without spin–orbit coupling. The plasma frequency is Drude's, unscreened. All electrons are taken to have one mean free path λ, which isn't calculated. Correlations that make electrons heavier are left out."], "structure": {"cell": {"a": 4.571, "b": 13.715, "c": 3.225}, "sites": [["Sc", "4i", 0, 0.3316, 0], ["Hf", "2a", 0, 0, 0], ["Rh", "2c", 0.5, 0, 0.5], ["Rh", "4j", 0, 0.1629, 0.5]], "relaxed_in": "r²SCAN", "starting_structure": "a calculated one from the Alexandria database"}, "values": {"plasma_frequency_eV": 5.25, "rms_fermi_velocity_1e5_m_per_s": 5.08, "resistivity_times_mean_free_path_1e-16_ohm_m2": 10.0, "lowest_plasma_frequency_eV": 4.83, "highest_plasma_frequency_eV": 5.58, "resistivity_times_mean_free_path_along_best_axis_1e-16_ohm_m2": 9.2, "resistivity_times_mean_free_path_along_worst_axis_1e-16_ohm_m2": 10.9}, "ground_state": {"method": "r²SCAN", "program": "dft", "energy_above_hull_meV_per_atom": 8, "magnetic_order": "none"}, "notes_on_the_results": {"notes": ["The plasma frequency is 5.58 eV along a, 5.31 along b and 4.83 along c, with a root mean square of 5.25. On their own k-mesh, these sums have 0.69 states per eV and atom at the Fermi level.", "The resistivity times λ is 9.20 × 10⁻¹⁶ Ω m² along a, 10.1 along b and 10.9 along c, with a harmonic mean of 10.0."]}, "run_times": {"this_property": ["r²SCAN single point with band energies (6 atoms, 432 k-points, bands at 136 k-points): 16 s on 4 vCPUs (AMD EPYC).", "r²SCAN single point with band energies, 4 runs (6 atoms, 432 k-points): from 9 s (bands at 320 k-points) to 18 s (bands at 860 k-points) on 16 vCPUs (AMD EPYC), summing to 52 s.", "BoltzTraP2, band interpolation and Boltzmann transport, 3 runs (6 atoms, 7 bands): from 8 s (136 irreducible k-points) to 10 s (860 irreducible k-points) on 4 vCPUs (Intel Xeon), summing to 26 s.", "Together these used 17 vCPU-minutes."]}}